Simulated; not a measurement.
{"formula": "BaEuAg2", "space_group": "Pmn2_1", "property": "Bader charges", "method": {"name": "r²SCAN, with Bader's analysis of the density", "program": "our DFT code", "known_error": "In our tests on over 100 crystals, our DFT code's and VASP's mean charges of an element differed by 0.01 e in the median, and by about 0.3 e at most, in perchlorates, where our DFT code's match a calculation with all the electrons."}, "notes": ["A Bader charge is not an oxidation state: in a salt it's usually smaller, and in an alloy it also counts how the atoms share the space.", "Our own script averages the atoms' charges, and gives any maximum of the density on a bond between two like atoms of a non-metal or metalloid to those atoms.", "Electrons between the atoms, as in an electride, count as an atom's unless the density has a maximum there.", "The remaining notes are on the crystal's structure and ground state.", "r²SCAN puts Eu's filled 4f levels too high, which narrows the gap of a compound of divalent Eu or closes it, and its volume can be 5% too small.", "r²SCAN can choose the wrong magnetic order in a metal."], "values": {"mean_charges_e": {"Ba": 1.09, "Eu": 1.14, "Ag": -1.12}, "mean_basin_volumes_Å3": {"Ba": 32.5, "Eu": 26.1, "Ag": 35.5}}, "structure": {"cell": {"a": 4.842, "b": 8.396, "c": 6.369}, "sites": [["Ba", "2a", 0, 0.0737, 0], ["Eu", "2a", 0, 0.5663, 0.2361], ["Ag", "2a", 0, 0.239, 0.4938], ["Ag", "2a", 0, 0.693, 0.7509]], "relaxed_in": "r²SCAN", "starting_structure": "a calculated one from the Open Quantum Materials Database"}, "ground_state": {"method": "r²SCAN", "program": "our DFT code", "energy_above_hull_meV_per_atom": 15, "magnetic_order": "ferromagnetic"}, "run_times": {"this_property": ["Our DFT code, r²SCAN single point with Bader charges (8 atoms, 320 k-points, spin-polarised): 1.7 min on 16 vCPUs (Intel Xeon)."]}}